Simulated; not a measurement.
{"formula": "Sc2ZrP3", "space_group": "Pnma", "property": "orbital make-up of the electronic states", "method": {"name": "r²SCAN, with Löwdin's projections of the states", "program": "our DFT code", "known_error": "In our tests on 61 crystals, our DFT code and VASP agreed within 0.05 eV on a centre and 1 point on a share nine times in ten, but another choice of orbitals often changes a share by 10 to 60% of itself, and typically moves a centre by 0.1 eV, or by 0.3 for an early metal's d and 0.7 for a metal's p."}, "notes": ["Our DFT code projects the states on free atoms' orbitals, made orthogonal by Löwdin's method, and our own script averages over energy, so counts and shares are approximate.", "A shell's centre is the mean energy of the middle 80% of its filled states, over all its element's atoms, and its marks are the means around their 10% and 90% points. Its count includes its share of the bonds, so a formally empty shell has one too.", "Energies are from the Fermi level, and states are counted down to −17 eV. A shell may have gaps between its marks, so its centre is a mean and needn't be a level. Weight in a distant band can pull a mark far out, and the centre too.", "Densities of states are of both spins, and are converged to about 5%, except beside narrow peaks and in dips. Those at the Fermi level are averaged over about 0.1 eV, so beside a steep edge they take in its tail.", "The rest of the states lies in shells that aren't named, such as most elements' outer s, or in no orbital, as between the atoms. Most metals' empty p shells aren't projected on, so their neighbours' counts and shares take in part of that weight.", "The d shell of Sc is wide enough to take in part of the neighbours' states, so its weight in the filled states and at the Fermi level can be too high."], "structure": {"cell": {"a": 7.495, "b": 5.301, "c": 11.248}, "sites": [["Sc", "4c", 0.1245, 0.25, 0.083], ["Sc", "4c", 0.1243, 0.25, 0.7507], ["Zr", "4c", 0.1251, 0.25, 0.4157], ["P", "4c", 0.3745, 0.25, 0.9166], ["P", "4c", 0.3749, 0.25, 0.2497], ["P", "4c", 0.3745, 0.25, 0.5835]], "relaxed_in": "r²SCAN", "starting_structure": "a calculated one from the Alexandria database"}, "values": {"filled_shells": {"Sc 3d": {"electrons_per_atom": 1.8, "centre_eV": null, "lower_mark_eV": null, "upper_mark_eV": -1.2}, "Zr 4d": {"electrons_per_atom": 3.0, "centre_eV": null, "lower_mark_eV": null, "upper_mark_eV": -1.0}, "P 3p": {"electrons_per_atom": 4.0, "centre_eV": -3.43, "lower_mark_eV": -5.0, "upper_mark_eV": -2.0}}, "states_at_the_fermi_level_per_eV_per_atom": 0.23, "mean_states_per_eV_per_atom_in_ranges_from_the_fermi_level": {"−1.5 to 0 eV": 0.15, "−0.3 to 0 eV": 0.24, "0 to 0.3 eV": 0.28, "0 to 1.5 eV": 0.5}, "shares_at_the_fermi_level_percent": {"Zr 4d": 38, "Sc 3d": 36, "P 3p": 19, "the rest": 7}, "states_at_the_fermi_level_per_eV_per_atom_of_its_element": {"Sc 3d": 0.25, "Zr 4d": 0.52, "P 3p": 0.086}}, "ground_state": {"method": "r²SCAN", "program": "our DFT code", "energy_above_hull_meV_per_atom": 0, "magnetic_order": "none"}, "notes_on_the_results": {"notes": ["Part of Sc 3d lies far down, among the s bands, which pull its lower mark down to −8.1 eV, and can pull its centre too, which comes out at −3.16 eV, so neither is given as a value.", "Part of Zr 4d lies far down, among the s bands, which pull its lower mark down to −8.5 eV, and can pull its centre too, which comes out at −3.58 eV, so neither is given as a value.", "Within 1.5 eV of the Fermi level the density of states, per eV and atom and averaged over about 0.1 eV, is highest (0.82) at the upper end of that range. Within 1.5 eV of the Fermi level it is lowest (0.086) at −1.10 eV."]}, "run_times": {"this_property": ["Our DFT code, r²SCAN single point with density of states (24 atoms, 140 k-points, 702-point k-mesh for the density of states): 72 s on 16 vCPUs (AMD EPYC)."]}}